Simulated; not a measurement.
{"step": "BHOC(CH3)(CHC(CH3)(O))* → acac* + BH*", "abbreviations": {"acac": "acetylacetonate, C5H7O2"}, "face": "Mo(321)", "about": "Part of a network of reactions for the thermal atomic layer deposition of Mo on itself. The slab was cut from the crystal at rev-vdW-DF2's lattice (a = 3.149 Å), and is 8.2 Å thick, with its lowest 45% of atoms held. It has narrow (110) terraces, between close-packed steps. In rev-vdW-DF2's tests of this slab with Cl, CO and an adatom, a finer k-mesh than the energies' moved an energy of adsorption by up to 0.02 eV (0.9%), a wider cell (where the site was the same) by 0.010 eV (0.5%), and more held layers by 0.007 eV (0.4%), where the percentages are of those energies' mean size.", "method": "Plane-wave PAW DFT in our DFT code. rev-vdW-DF2 made the structures and vibrations, from starts that learned potentials proposed, and r²SCAN+rVV10, optB88-vdW and RPBE are single points on those structures. optB88-vdW is close kin to rev-vdW-DF2, so their agreement shows little, and RPBE has no dispersion, so it binds large fragments too weakly. A star marks what is adsorbed. Each fragment is alone in its cell on a clean face, where a film that grows is crowded and rough. Energies are electronic, with no zero-point energy unless they say so. The slab is Mo66, with its lowest 30 atoms held, in a cell of 1.11 nm² by 25 Å, with a dipole correction. Its k-mesh is 2×2 shifted for structures and 3×3 for energies, which are extrapolated from a Gaussian smearing of 0.2 eV. Each energy had a search for lower electronic states. rev-vdW-DF2's also tested for a magnet, and the other methods have spin only where it found one. Wavenumbers are with the slab held still, so by the reduced mass the stretch of a bond to one of its atoms is too low, by up to about half where that atom is much the lighter. Reactants and products are each at their lowest found, and apart, from runs that aren't among those timed here. Atoms count as bonded within 1.22 times the sum of their covalent radii plus 0.1 Å, and hollows of different stacking aren't told apart.", "search": "The learned potential PET-MAD began 18 scans and 40 guesses with the bonds half made, and refined the lowest, which it also tried at 24 other places. Another learned potential climbed from 32 copies of the lowest tops. DFT tried 3 of the lowest paths, and a lower one may exist. Moves between sites and conformers are taken to be faster than the step. One calculator jumped between all these structures, which is the likely cause of any warning on its trajectory's energy.", "known_errors": ["Against 15 barriers of small molecules on Ru, Rh, Ir and NiAl, derived from measurements (three are those of functionals that match molecular beams, one of them RPBE), the mean absolute error was 0.41 eV (46% of the mean size) in rev-vdW-DF2, 0.50 (55%) in r²SCAN+rVV10, 0.35 (39%) in optB88-vdW and 0.16 (18%) in RPBE. On average rev-vdW-DF2 put the 7 from the gas 0.56 eV (77%) too low, the 5 splittings on the surface 0.29 eV (31%) too low and the 3 recombinations 0.28 eV (22%) too high. In rev-vdW-DF2, 29 differences between them of over 0.2 eV (0.87 on average) were 58% off, and 86% had the right sign. So rev-vdW-DF2 missed our pass mark (0.2 eV and 25%, with differences under 50% off and 85% right in sign). RPBE met it. Trends between faces are barely tested. No measured case had a halogen, a precursor or a large ligand, or was on Mo or a silicide.", "A random 162 steps were searched again on PET-MAD alone, about three times as hard and from another seed. In rev-vdW-DF2 its top was over 0.1 eV lower (about 14% of a typical barrier) in 24, and that much higher in 11. Only 10 of the lower ones were converged saddles that lead to the products, and those were at most 0.5 eV lower.", "As a test of the program alone, VASP made r²SCAN+rVV10 single points on the same structures for 1099 steps of smaller fragments without spin. Its barriers differed from our DFT code's by a mean 0.004 eV (0.6% of their mean size), and by at most 0.03."], "outcome": "The top is a saddle that was converged on DFT's forces, with a negative curvature along its mode. DFT relaxations from its two sides gave the structures before and after it. Those could stop at 0.05 eV/Å, so either may be a shelf and no true minimum.", "top_above_the_reactants_eV": {"rev-vdW-DF2": 0.38, "r²SCAN+rVV10": 0.37, "optB88-vdW": 0.37, "RPBE": 0.42, "range": "0.05 eV, 13% of their mean size (0.01 eV without RPBE)"}, "reaction_energy_eV": {"rev-vdW-DF2": -0.36, "r²SCAN+rVV10": -0.45, "optB88-vdW": -0.34, "RPBE": -0.19, "range": "0.26 eV, 78% of their mean size (0.11 eV without RPBE)", "signs": "agree"}, "rates": {"about": "By transition-state theory, at kT/h over the highest in free energy of the top and the two sides, with no tunnelling, diffusion or count of equivalent paths. Where two fragments meet, a constant is per site, and is to be multiplied by both coverages. The adsorbate's atoms vibrate harmonically on a rigid slab, with imaginary modes and those under 50 cm⁻¹ raised to that, which understates the entropy of what is loosely bound.", "°C": [200, 300, 400], "forward": {"rev-vdW-DF2_zero_point_change_to_the_top_eV": -0.02, "rev-vdW-DF2_prefactor_over_the_top_at_300_°C_per_s": "5.4e+12", "log10_rate_constant_per_s": {"rev-vdW-DF2": [8.9, 9.6, 10.1], "r²SCAN+rVV10": [9.0, 9.7, 10.1], "optB88-vdW": [8.9, 9.6, 10.1], "RPBE": [8.4, 9.2, 9.8], "range": [0.6, 0.5, 0.3], "range_without_RPBE": [0.1, 0.1, 0.0]}}, "backward": {"rev-vdW-DF2_zero_point_change_to_the_top_eV": 0.03, "rev-vdW-DF2_prefactor_over_the_top_at_300_°C_per_s": "8.1e+12", "log10_rate_constant_per_s": {"rev-vdW-DF2": [4.6, 6.1, 7.1], "r²SCAN+rVV10": [3.8, 5.4, 6.5], "optB88-vdW": [4.9, 6.3, 7.3], "RPBE": [6.1, 7.3, 8.1], "range": [2.3, 1.9, 1.6], "range_without_RPBE": [1.1, 0.9, 0.8]}}}, "in_rev-vdW-DF2": {"apart": {"BHOC(CH3)(CHC(CH3)(O))*": "B to 4 Mo; H to 1 Mo; O to 1 Mo (×2); C to 2 Mo (×2); C to 1 Mo", "BH*": "B to 4 Mo; H to 1 Mo", "acac*": "C to 1 Mo; O to 2 Mo (×2); C to 2 Mo (×2)"}, "along_the_path": {"before": {"eV_against_the_top_on_the_structures_mesh": -0.22, "parting_B1–O3_Å": 1.5, "bonded": "B to 4 Mo; H to 1 Mo; O to 1 Mo; C to 2 Mo; C to 1 Mo (×2); O to 2 Mo"}, "top": {"eV_against_the_top_on_the_structures_mesh": 0.0, "parting_B1–O3_Å": 1.94, "bonded": "B to 4 Mo; H to 1 Mo; O to 1 Mo; C to 2 Mo; C to 1 Mo (×2); O to 2 Mo"}, "after": {"eV_against_the_top_on_the_structures_mesh": -0.54, "parting_B1–O3_Å": 3.0, "bonded": "B to 4 Mo; H to 1 Mo; O to 1 Mo; C to 2 Mo; C to 1 Mo (×2); O to 2 Mo"}}, "at_the_top": {"bonds_to_the_slab_Å": {"B1–Mo(s)": [2.25, 2.28, 2.33, 2.36], "H2–Mo(s)": [1.93], "O3–Mo(s)": [2.05], "C4–Mo(s)": [2.32, 2.42], "C9–Mo(s)": [2.41], "C11–Mo(s)": [2.46], "O16–Mo(s)": [2.19, 2.21]}, "own_bonds_Å": {"B1–H2": 1.3, "O3–C4": 1.43, "C4–C5": 1.51, "C4–C9": 1.47, "C9–C11": 1.39, "C11–C12": 1.49, "C11–O16": 1.36}, "bader_charge_e": -1.77, "bader_charges_e": {"B1": 0.11, "O3": -1.01, "C4": 0.2, "C5": 0.04, "C9": -0.12, "C11": 0.48, "C12": 0.01, "O16": -1.12}, "work_function_eV": {"clean": 4.45, "with_it": 4.08}, "d_band_centre_of_the_bonded_atoms_when_clean_eV": -0.19, "largest_move_of_a_slab_atom_Å": 0.22, "wavenumbers_cm-1": "231i 83 110 128 154 157 217 228 258 277 332 351 377 385 417 461 473 495 501 558 584 778 827 873 929 983 1003 1016 1066 1165 1209 1251 1276 1348 1353 1401 1407 1423 1427 1494 1846 2903 2917 2961 2993 3003 3026 3039", "structure_Å": "B1 0.00 0.00 0.34; H2 0.90 0.62 1.04; O3 -0.54 -1.12 1.83; C4 0.02 -2.42 2.03; C5 -0.71 -3.16 3.12; H6 -0.35 -4.20 3.19; H7 -0.54 -2.67 4.10; H8 -1.79 -3.19 2.93; C9 1.48 -2.42 2.02; H10 1.98 -1.45 2.01; C11 2.31 -3.54 2.04; C12 3.77 -3.46 2.39; H13 3.89 -3.77 3.44; H14 4.37 -4.13 1.76; H15 4.15 -2.44 2.27; O16 1.78 -4.77 1.81; Mo(s) -1.27 0.63 -1.45; Mo(s) 0.76 -1.28 -1.50; Mo(s) 1.66 1.14 -0.65; Mo(s) -1.19 -1.99 0.09; Mo(s) 0.75 -3.76 0.16; Mo(s) 2.70 -5.80 0.09"}}, "run_times": ["a search for a fragment's poses with the learned potential PET-MAD (82 atoms): 575 s on 16 vCPUs (Intel Xeon).", "a search for a step's saddles with the learned potential PET-MAD (82 atoms): 788 s on 16 vCPUs (Intel Xeon).", "rev-vdW-DF2 search for a saddle and its ends in our DFT code, with the learned potential PET-MAD choosing the steps (82 atoms): 1,898 s on 16 vCPUs (Intel Xeon).", "rev-vdW-DF2 relaxation of a slab in our DFT code (66 atoms): 29 s on 16 vCPUs (AMD EPYC).", "rev-vdW-DF2 single point on a slab in our DFT code, with a search for lower electronic states, 3 runs (66 to 82 atoms): 16 to 369 s each on 16 vCPUs (AMD EPYC).", "r²SCAN+rVV10 single point on a slab in our DFT code, with a search for lower electronic states, 2 runs (66 to 82 atoms): 117 to 671 s each on 16 vCPUs (AMD EPYC, Intel Xeon).", "optB88-vdW single point on a slab in our DFT code, with a search for lower electronic states, 2 runs (66 to 82 atoms): 36 to 184 s each on 16 vCPUs (AMD EPYC, Intel Xeon).", "RPBE single point on a slab in our DFT code, with a search for lower electronic states, 2 runs (66 to 82 atoms): 34 to 70 s each on 16 vCPUs (AMD EPYC, Intel Xeon).", "searches for saddles and their ends with a learned potential, and not DFT (82 atoms): 13 s on one shared H100.", "rev-vdW-DF2 force constants of an adsorbate by finite differences in our DFT code, 3 runs (82 atoms): 434 to 754 s each on 16 vCPUs (AMD EPYC, Intel Xeon)."]}